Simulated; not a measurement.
{"formula": "C18H16O4", "space_group": "P-1", "property": "relaxed structure and formation energy", "method": {"name": "r²SCAN+rVV10", "program": "dft", "known_error": "On molecular and organic crystals with hydrogen in our tests, none with a Hubbard U, it put 14 formation energies 0.1 eV per atom below their measured enthalpies, and made volumes 5% too small, on average. Its competing phases and elements may have used any of our builds. Put on one zero, their energies agreed within 0.13 meV per atom in nine of ten, but about one magnetic run in fifty ended in another state."}, "notes": ["The hull is built from a list of measured and predicted phases of these elements, in the same method. Most of those were relaxed by a learned potential and then loosely by DFT, which in a few left the potential's cell as it was.", "The formation energy leaves out zero-point energy, which matters with so much hydrogen.", "The cohesive energy is relative to free atoms, and not to free molecules.", "An organic compound can lie far above the hull and still keep, since its bonds change only over high barriers.", "The groups are judged by their atoms' distances, and leave out bonds to metals.", "A label such as C1 counts that element's sites, in the structure's order.", "The formation energy is relative to graphite, H₂ molecules and O₂ molecules.", "Our list of phases has no other structure of this formula, so none was compared.", "In a crystal of molecules, the gap in r²SCAN+rVV10 was typically 35 to 45% narrower than by G₀W₀ in our tests."], "caution": "Some of these results are doubtful; see the notes after them.", "values": {"formation_energy_eV_per_atom": -0.208, "energy_above_hull_meV_per_atom": 197, "cohesive_energy_eV_per_atom": 5.14, "band_gap_eV": 2.54, "gap_is_direct": false, "least_direct_gap_eV": 2.57, "density_g_per_cm3": 1.41, "volume_Å3_per_atom": 9.16, "magnetic_order": "none", "covalent_groups_of_non_metals_per_formula_unit": {"C18H16O4": 1}, "dimensions_of_bonding": 0, "is_polar": false, "nearest_neighbours_Å": {"C–H": 1.08, "C–O": 1.21, "C–C": 1.38}, "neighbours": {"C1, C2, C4, C6, C8, C13 and C14": "1 H at 1.08 Å and 2 C at 1.38 to 1.41 Å (C–C–C 120 to 123°)", "C3 and C18": "1 O at 1.23 to 1.35 Å and 2 C at 1.40 to 1.49 Å", "C5, C10, C11 and C15": "3 C at 1.38 to 1.50 Å", "C7": "2 H at 1.09 and 1.10 Å (106° apart) and 2 C at 1.50 and 1.51 Å (C–C–C 116°)", "C9": "2 O at 1.21 and 1.34 Å (124° apart) and 1 C at 1.51 Å", "C12 and C16": "2 H at 1.09 to 1.10 Å (108 to 109° apart), 1 O at 1.44 Å and 1 C at 1.49 to 1.51 Å (O–C–C 107 to 110°)", "C17": "3 H at 1.09 Å and 1 C at 1.51 Å", "H1, H2, H3, H4, H5, H6, H7, H8, H9, H10, H11, H12, H13, H14, H15 and H16": "1 C at 1.08 to 1.10 Å", "O1 and O3": "2 C at 1.34 to 1.44 Å (116 to 117° apart)", "O2 and O4": "1 C at 1.21 to 1.23 Å"}, "lowest_mixture_of_other_formulas": [{"formula": "C", "share_of_atoms": 0.421}, {"formula": "H2O", "space_group": "R-3", "share_of_atoms": 0.316, "formation_energy_eV_per_atom": -1.067, "structure_is_from": "the Materials Project"}, {"formula": "CH4", "space_group": "I-43m", "share_of_atoms": 0.263, "formation_energy_eV_per_atom": -0.258, "structure_is_from": "the Materials Project"}], "energy_above_that_mixture_meV_per_atom": 197}, "structure": {"cell": {"a": 7.647, "b": 10.219, "c": 10.315, "alpha": 107.54, "beta": 108.33, "gamma": 100.2}, "sites": [["C", "2i", 0.0574, 0.2428, 0.1889], ["C", "2i", 0.0789, 0.2687, 0.0702], ["C", "2i", 0.1557, 0.1592, 0.2505], ["C", "2i", 0.1601, 0.7378, 0.4457], ["C", "2i", 0.2003, 0.2103, 0.0081], ["C", "2i", 0.192, 0.8859, 0.4983], ["C", "2i", 0.2259, 0.2333, 0.8775], ["C", "2i", 0.1959, 0.6702, 0.3219], ["C", "2i", 0.2663, 0.3861, 0.8865], ["C", "2i", 0.2534, 0.9662, 0.4247], ["C", "2i", 0.2699, 0.0921, 0.1852], ["C", "2i", 0.2813, 0.124, 0.4759], ["C", "2i", 0.2911, 0.1231, 0.0659], ["C", "2i", 0.2637, 0.7505, 0.2509], ["C", "2i", 0.2883, 0.8984, 0.2996], ["C", "2i", 0.3273, 0.5308, 0.7552], ["C", "2i", 0.3977, 0.5205, 0.6327], ["C", "2i", 0.3527, -0.0222, 0.215], ["H", "2i", -0.0038, 0.6636, 0.9729], ["H", "2i", 0.0335, 0.7112, 0.7605], ["H", "2i", 0.0957, 0.1712, 0.7765], ["H", "2i", 0.1065, 0.6758, 0.5015], ["H", "2i", 0.1682, 0.9391, 0.5965], ["H", "2i", 0.1901, 0.556, 0.7326], ["H", "2i", 0.1714, 0.5548, 0.2799], ["H", "2i", 0.2679, 0.1662, 0.5814], ["H", "2i", 0.2907, 0.4403, 0.5268], ["H", "2i", 0.342, 0.193, 0.8571], ["H", "2i", 0.295, 0.6988, 0.1562], ["H", "2i", 0.38, 0.0723, 0.0163], ["H", "2i", 0.4277, 0.6247, 0.6227], ["H", "2i", 0.4219, 0.1838, 0.4858], ["H", "2i", 0.4316, 0.6119, 0.8609], ["H", "2i", 0.5312, 0.491, 0.6573], ["O", "2i", 0.1329, 0.1549, 0.3741], ["O", "2i", 0.2711, 0.4902, 0.9843], ["O", "2i", 0.2957, 0.392, 0.7666], ["O", "2i", 0.5384, 0.0627, 0.8428]], "relaxed_in": "r²SCAN+rVV10", "before_relaxation": {"source": "a measured one from the Crystallography Open Database", "space_group": "P-1", "cell": {"a": 7.776, "b": 10.177, "c": 10.63, "alpha": 107.85, "beta": 103.72, "gamma": 100.7}, "sites": [["C", "2i", 0.0471, 0.2348, 0.1937], ["C", "2i", 0.0603, 0.2565, 0.0749], ["C", "2i", 0.1552, 0.1609, 0.2526], ["C", "2i", 0.1776, 0.734, 0.4249], ["C", "2i", 0.1832, 0.204, 0.0096], ["C", "2i", 0.195, 0.8792, 0.4791], ["C", "2i", 0.2, 0.2249, 0.8779], ["C", "2i", 0.2277, 0.6757, 0.3086], ["C", "2i", 0.2537, 0.3789, 0.8902], ["C", "2i", 0.2602, 0.9685, 0.4145], ["C", "2i", 0.2745, 0.1023, 0.1877], ["C", "2i", 0.2749, 0.1244, 0.4662], ["C", "2i", 0.2865, 0.1287, 0.0668], ["C", "2i", 0.2978, 0.7641, 0.2448], ["C", "2i", 0.3115, 0.9103, 0.2966], ["C", "2i", 0.3337, 0.5309, 0.7706], ["C", "2i", 0.3688, 0.5207, 0.6393], ["C", "2i", 0.3774, 0.0016, 0.2223], ["H", "2i", 0.008, 0.687, 0.961], ["H", "2i", 0.047, 0.727, 0.758], ["H", "2i", 0.074, 0.179, 0.801], ["H", "2i", 0.126, 0.668, 0.471], ["H", "2i", 0.158, 0.916, 0.562], ["H", "2i", 0.195, 0.568, 0.769], ["H", "2i", 0.217, 0.57, 0.267], ["H", "2i", 0.249, 0.161, 0.558], ["H", "2i", 0.263, 0.473, 0.577], ["H", "2i", 0.305, 0.184, 0.85], ["H", "2i", 0.346, 0.727, 0.164], ["H", "2i", 0.369, 0.088, 0.022], ["H", "2i", 0.381, 0.617, 0.63], ["H", "2i", 0.419, 0.188, 0.48], ["H", "2i", 0.438, 0.592, 0.856], ["H", "2i", 0.452, 0.448, 0.609], ["O", "2i", 0.1323, 0.1559, 0.3751], ["O", "2i", 0.2629, 0.4811, 0.9861], ["O", "2i", 0.2863, 0.3877, 0.7748], ["O", "2i", 0.4937, 0.0169, 0.8217]]}}, "measured": ["The calculation began from the structure of COD 2000460 (Matsuzawa et al., Acta Crystallographica C, 1992, doi:10.1107/S0108270192002701)."], "notes_on_the_results": {"notes": ["DFT reaches this structure both by itself and after a learned potential has taken the relaxation's first steps. No distortion of lower symmetry was looked for, except any that an order of spins or orbitals brings, so the crystal may be unstable against one.", "The crystal's relaxation moved far from the starting structure.", "Its volume ends 7% smaller than in the measured structure from which it began. The calculation leaves out thermal and zero-point expansion.", "The strongest bonds, judged by their lengths, form separate C₁₈H₁₆O₄ groups, and the shortest contact between those is H–H at 2.16 Å. Between atoms other than H it is C–O at 3.18 Å.", "No moments survive from a start with parallel spins.", "The band gap is indirect, from Γ to the zone-boundary point k = (0.5, 0, −0.5). The least direct gap lies at the zone-boundary point k = (0.5, 0, −0.5). Here k is in the reciprocal axes of the conventional cell."]}, "run_times": {"relaxation_and_ground_state": ["The learned potential PET-MAD, first guess at the structure, which DFT may not use (76 atoms): 54 s on 4 vCPUs (AMD EPYC).", "r²SCAN+rVV10 single point, 2 runs (76 atoms, 12 k-points, spin-polarised): 17 to 18 s each on 16 vCPUs (AMD EPYC).", "r²SCAN+rVV10 relaxation, 5 runs (76 atoms): from 13 s (18 k-points, 2 steps) to 52 s (12 k-points, 16 steps) on 16 vCPUs (AMD EPYC), summing to 2.1 min.", "r²SCAN+rVV10 single point with band energies, 2 runs (76 atoms, 18 k-points): 28 s (bands at 65 k-points) and 38 s (bands at 39 k-points) on 16 vCPUs.", "Together these used 64 vCPU-minutes."]}}